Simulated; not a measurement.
{"property": "hyperfine couplings of a paramagnetic defect, as ESR and ENDOR would see them", "host": "α-Al₂O₃", "formula": "Al2O3", "defect": "C on a site of O next to Ge on a site of Al", "symbol": "C_O–Ge_Al", "charge": 1, "spin_S": "1", "method": "Every coupling is calculated by DFT, and not measured, in the plane-wave PAW program VASP 6.6.1 (a patched build), with the tensors as in Szász, Hornos, Marsman and Gali (Phys. Rev. B 88, 075202). Each is under its method's name: the screened hybrid HSE06; DD-PBE0, an unscreened hybrid with a share of 1/ε∞ = 0.322 of exact exchange (with ε∞ from r²SCAN in our DFT code); the meta-GGA r²SCAN; or the GGA PBEsol. With less exact exchange a trapped carrier tends to spread further. The cell has 190 sites, on r²SCAN's lattice from our DFT code, with the Γ point alone, a cutoff of 400 eV and the PAW files Al_GW, C, Ge_d_GW and O. The starting structure and the spin came from an earlier search over sites, shapes and spins, in r²SCAN and HSE06 in our DFT code. HSE06 relaxed it at that spin, aiming at forces under 0.05 eV/Å. Each method was then made self-consistent at that one structure and spin, from HSE06's orbitals. The contact term includes VASP's perturbative term for the core's polarisation at C and O, which VASP finds with a GGA's potential in every method. It leaves out the frozen core's polarisation at Al and Ge. The calculation is scalar-relativistic, with no spin–orbit coupling, and so has no g shift and no orbital term. It has no vibrations either. Nuclear spins, moments and abundances are from EasySpin's table, after Stone (IAEA INDC(NDS)-0658 and 0650).", "lab_check": "For nuclei other than transition-metal guests' own, the method passed its check against 73 measured couplings of 45 centres: HSE06's median error in a coupling's size was 7%, with 65 within 30%. DD-PBE0's was 7%, r²SCAN's 10% and PBEsol's 19%. HSE06's median error in 16 measured quadrupole couplings' sizes was 8%, and 58 of 71 centres had the point group of their source's model. Signs weren't checked, and many of the measured values were read from abstracts or from others' tables. Another 8 measured centres have no finished calculation.", "known_error": "In tests in HSE06 on a few centres, the largest coupling of the atom with the most spin changed by up to 7% in a cell twice as large (5 centres, in SiC, AlN, Si₃N₄ and HfO₂), by up to 3% with a higher cutoff and finer grids (9 centres), and by under 1% when relaxed further (10). In the first two of those tests, weaker couplings changed by up to 11% and 6%. All of those were at the Γ point. For five more centres in smaller cells of InGaZnO₄, In₂O₃ and ZnO, three of them at a mean-value point, the higher cutoff and finer grids changed none by over 4%. In narrower gaps the spin reaches further, and the errors are larger: for Se⁺ in Si, in PBEsol, 512 sites on a mesh changed the nearest Si's coupling by about 20%, and a weaker one by over a factor of two. Each PAW file was tested on a few small radicals or free ions, against all-electron X2C in PySCF in the same functional, with the coupling's operator by our own code. Each isotope below has VASP's error in a for the worst test with s-like spin, and for the worst with pure p or d spin, whose a comes from polarisation alone, where there was such a test. Those errors are percentages of the all-electron HSE06 value, and a positive one lies on the side away from zero. With p or d spin, much of r²SCAN's and PBEsol's difference from HSE06 in a is this error in the core's treatment, so b and the atoms' spins compare the functionals more fairly. The field gradients weren't tested in that way. Quadrupole couplings of B, Zn, Ga, Ge and In may be somewhat off. Searching 61 defects again, with three times the random moves, found a lower state at 7 of their 183 stable charges (4%).", "definitions": "Couplings are for H = S·A·I, with the state's whole spin S, and include the sign of the isotope's magnetic moment. The isotropic part a is the contact term. The axial part b is half of the dipolar principal value of largest size, so an axial tensor has a + 2b along its axis and a − b across it. At g = 2, 28.0 MHz splits a line by 1 mT. Vzz is the electric field gradient's principal value of largest size, and η is |Vxx − Vyy|/|Vzz|. In the methods other than HSE06, b and Vzz are from the principal values whose axes lie nearest to HSE06's. An atom's spin is the net spin, in electrons, of all the space that is nearer to it than to any other atom, so a vacancy's is shared among its neighbours. The parts by angular momentum are those within its PAW sphere, which misses much of a diffuse orbital and can take in some of a neighbour's. Places are in Å from the defect's middle. They and the axes are in the Cartesian frame of the primitive cell below. A small v is a vacancy.", "notes": ["Another state, with S = 0, was relaxed too, and in HSE06 lies 0.15 eV above this one.", "The quadrupole coupling of Al may be somewhat too small, through its PAW file."], "structure_in_HSE06": {"in_words": "One Ge lies on a 6-fold site of Al, with 1 C at 1.86 Å and 5 O at 1.86 to 2.03 Å. One C lies on a 4-fold site of O, with 1 Ge at 1.86 Å, 3 Al at 1.98 to 2.19 Å and 1 O at 2.57 Å. Those two atoms are 1.86 Å apart.", "atoms_as_element_x_y_z_spin": ["Ge -0.39 0.71 0.45 0.01", "C 0.39 -0.71 -0.45 1.44", "O -2.05 0.77 -0.40 0.01", "O 0.56 2.08 -0.39 0.02", "O -1.10 1.90 1.74 0.00", "Al 2.16 -0.76 -1.36 0.05", "O 1.11 0.68 1.79 0.02", "O -1.09 -0.63 1.80 0.02", "Al -0.31 -2.16 -1.81 0.04", "Al -0.39 -2.18 0.97 0.06", "O -1.78 -2.09 -0.40 0.07"]}, "spin_on_all_atoms_by_element": {"HSE06": {"Al": 0.16, "C": 1.44, "Ge": 0.01, "O": 0.39}, "DD-PBE0": {"Al": 0.16, "C": 1.46, "Ge": 0.01, "O": 0.37}, "r²SCAN": {"Al": 0.15, "C": 1.43, "Ge": 0.0, "O": 0.42}, "PBEsol": {"Al": 0.17, "C": 1.34, "Ge": 0.01, "O": 0.48}}, "isotopes": {"¹³C": {"I": "1/2", "γ/2π_MHz/T": 10.708, "natural_abundance_percent": 1.07, "tests_on_radicals": {"with s-like spin": {"all_electron_a_in_HSE06_MHz": 288, "VASP's_error_percent": {"HSE06": 1, "r²SCAN": 9, "PBEsol": 5}}, "with pure p spin": {"all_electron_a_in_HSE06_MHz": 83.2, "VASP's_error_percent": {"HSE06": 5, "r²SCAN": 40, "PBEsol": 19}}, "VASP's_error_in_b_in_HSE06_percent": 3}}, "⁷³Ge": {"I": "9/2", "γ/2π_MHz/T": -1.49, "Q_barn": -0.19, "natural_abundance_percent": 7.73, "tests_on_radicals": {"with s-like spin": {"all_electron_a_in_HSE06_MHz": -209, "VASP's_error_percent": {"HSE06": -3, "r²SCAN": -4, "PBEsol": 0}}, "with pure p spin": {"all_electron_a_in_HSE06_MHz": -60.2, "VASP's_error_percent": {"HSE06": -12, "r²SCAN": -18, "PBEsol": 1}}, "VASP's_error_in_b_in_HSE06_percent": -1}}, "²⁷Al": {"I": "5/2", "γ/2π_MHz/T": 11.103, "Q_barn": 0.1466, "natural_abundance_percent": 100.0, "tests_on_radicals": {"with s-like spin": {"all_electron_a_in_HSE06_MHz": 640, "VASP's_error_percent": {"HSE06": -1, "r²SCAN": -5, "PBEsol": 0}}, "with pure p spin": {"all_electron_a_in_HSE06_MHz": -118, "VASP's_error_percent": {"HSE06": 4, "r²SCAN": 11, "PBEsol": -4}}, "VASP's_error_in_b_in_HSE06_percent": 0}}, "¹⁷O": {"I": "5/2", "γ/2π_MHz/T": -5.774, "Q_barn": -0.0256, "natural_abundance_percent": 0.038, "tests_on_radicals": {"with s-like spin": {"all_electron_a_in_HSE06_MHz": -275, "VASP's_error_percent": {"HSE06": 3, "r²SCAN": 15, "PBEsol": 6}}, "with pure p spin": {"all_electron_a_in_HSE06_MHz": -58.8, "VASP's_error_percent": {"HSE06": 5, "r²SCAN": 69, "PBEsol": 19}}, "VASP's_error_in_b_in_HSE06_percent": 2}}}, "about_the_shells": "No symmetry was imposed on the runs. The approximate point group has those of the crystal's operations that keep the nearby atoms within 0.07 Å (0.2 Å in a flexible network, if its bonds match), and the main spins and their couplings within 15%, in HSE06 or on a mesh if one was run. Spins and tensors are averaged over it, since the supercell and its k-point often have less symmetry than the defect. Where they split like nuclei by more than that, the group found is too low. A shell is the nuclei of one element that lie about as far from the defect's middle and whose principal values match within about 5% of the largest, by symmetry or by chance. Its values are their mean, and its place, neighbours and axis are those of one of them. Only the defect's own atoms, those with the most spin and the most strongly coupled are given, and none that lies nearly as close to the defect's image in the next cell. The values are for one frozen structure, whose spin can be gathered on fewer atoms than ESR finds. A real centre that hops or tunnels between like distortions shows their average, and one on another of the host's sites may differ.", "approximate_point_group": "C1", "shells": [{"nucleus": "¹³C", "count": 1, "role": "the defect's own and the one with the most spin in HSE06", "place_Å": "0.39 -0.71 -0.45", "neighbours": "1 Ge at 1.86 Å and 3 Al at 1.98 to 2.19 Å", "spin_on_each_atom": {"HSE06": 1.442, "DD-PBE0": 1.461, "r²SCAN": 1.432, "PBEsol": 1.345}, "spin_in_its_sphere_in_HSE06": {"s": 0.036, "p": 0.774}, "isotropic_a_MHz": {"HSE06": 31.6, "DD-PBE0": 33.4, "r²SCAN": 86.8, "PBEsol": 34.4}, "core's_part_of_a_in_HSE06_MHz": -80.5, "axial_b_MHz": {"HSE06": -35.4, "DD-PBE0": -35.7, "r²SCAN": -35.7, "PBEsol": -32.4}, "principal_values_in_HSE06_MHz": [71.5, 62.5, -39.1], "axis_of_b_in_HSE06": "-0.49 0.69 0.53"}, {"nucleus": "⁷³Ge", "count": 1, "role": "the defect's own", "place_Å": "-0.39 0.71 0.45", "from_the_nearest_atom_with_the_most_spin_Å": 1.86, "neighbours": "1 C at 1.86 Å and 5 O at 1.86 to 2.03 Å", "spin_on_each_atom": {"HSE06": 0.006, "DD-PBE0": 0.005, "r²SCAN": 0.001, "PBEsol": 0.008}, "spin_in_its_sphere_in_HSE06": {"s": -0.013, "p": -0.011, "d": 0.012}, "isotropic_a_MHz": {"HSE06": 21.3, "DD-PBE0": 22.2, "r²SCAN": 21.5, "PBEsol": 21.4}, "axial_b_MHz": {"HSE06": 0.46, "DD-PBE0": 0.49, "r²SCAN": 0.5, "PBEsol": 0.35}, "principal_values_in_HSE06_MHz": [22.2, 21.0, 20.6], "axis_of_b_in_HSE06": "-0.16 0.99 0.02", "quadrupole_coupling_eQVzz/h_MHz": {"HSE06": 72.3, "DD-PBE0": 73.8, "r²SCAN": 70.7, "PBEsol": 67.3}, "η_in_HSE06": 0.18}, {"nucleus": "²⁷Al", "count": 1, "place_Å": "-0.39 -2.18 0.97", "from_the_nearest_atom_with_the_most_spin_Å": 2.19, "neighbours": "5 O at 1.79 to 1.99 Å and 1 C at 2.19 Å", "spin_on_each_atom": {"HSE06": 0.064, "DD-PBE0": 0.065, "r²SCAN": 0.06, "PBEsol": 0.063}, "spin_in_its_sphere_in_HSE06": {"s": 0.005, "p": 0.018, "d": 0.015}, "isotropic_a_MHz": {"HSE06": 19.1, "DD-PBE0": 19.0, "r²SCAN": 18.5, "PBEsol": 23.8}, "axial_b_MHz": {"HSE06": 5.74, "DD-PBE0": 5.81, "r²SCAN": 5.49, "PBEsol": 5.4}, "principal_values_in_HSE06_MHz": [30.6, 13.5, 13.4], "axis_of_b_in_HSE06": "0.41 0.67 -0.62", "quadrupole_coupling_eQVzz/h_MHz": {"HSE06": 4.05, "DD-PBE0": 4.07, "r²SCAN": 3.89, "PBEsol": 4.0}, "η_in_HSE06": 0.92}, {"nucleus": "¹⁷O", "count": 1, "place_Å": "-1.78 -2.09 -0.40", "from_the_nearest_atom_with_the_most_spin_Å": 2.57, "neighbours": "4 Al at 1.86 to 2.04 Å", "spin_on_each_atom": {"HSE06": 0.074, "DD-PBE0": 0.072, "r²SCAN": 0.077, "PBEsol": 0.082}, "spin_in_its_sphere_in_HSE06": {"s": 0.005, "p": 0.06}, "isotropic_a_MHz": {"HSE06": -17.6, "DD-PBE0": -18.3, "r²SCAN": -19.0, "PBEsol": -14.5}, "core's_part_of_a_in_HSE06_MHz": 4.88, "axial_b_MHz": {"HSE06": -6.27, "DD-PBE0": -6.14, "r²SCAN": -6.59, "PBEsol": -6.61}, "principal_values_in_HSE06_MHz": [-30.1, -11.5, -11.1], "axis_of_b_in_HSE06": "0.86 0.50 0.06", "quadrupole_coupling_eQVzz/h_MHz": {"HSE06": 2.66, "DD-PBE0": 2.65, "r²SCAN": 2.58, "PBEsol": 2.53}, "η_in_HSE06": 0.25}, {"nucleus": "²⁷Al", "count": 1, "place_Å": "2.16 -0.76 -1.36", "from_the_nearest_atom_with_the_most_spin_Å": 1.98, "neighbours": "5 O at 1.84 to 1.97 Å and 1 C at 1.98 Å", "spin_on_each_atom": {"HSE06": 0.046, "DD-PBE0": 0.046, "r²SCAN": 0.04, "PBEsol": 0.045}, "spin_in_its_sphere_in_HSE06": {"s": 0.004, "p": 0.015, "d": 0.012}, "isotropic_a_MHz": {"HSE06": 17.5, "DD-PBE0": 18.5, "r²SCAN": 12.5, "PBEsol": 16.5}, "axial_b_MHz": {"HSE06": 5.18, "DD-PBE0": 5.26, "r²SCAN": 4.77, "PBEsol": 4.82}, "principal_values_in_HSE06_MHz": [27.9, 12.5, 12.2], "axis_of_b_in_HSE06": "0.84 -0.08 -0.54", "quadrupole_coupling_eQVzz/h_MHz": {"HSE06": -5.3, "DD-PBE0": -5.22, "r²SCAN": -5.43, "PBEsol": -5.71}, "η_in_HSE06": 0.6}, {"nucleus": "²⁷Al", "count": 1, "place_Å": "-0.31 -2.16 -1.81", "from_the_nearest_atom_with_the_most_spin_Å": 2.11, "neighbours": "5 O at 1.82 to 2.04 Å and 1 C at 2.11 Å", "spin_on_each_atom": {"HSE06": 0.039, "DD-PBE0": 0.039, "r²SCAN": 0.035, "PBEsol": 0.039}, "spin_in_its_sphere_in_HSE06": {"s": 0.004, "p": 0.012, "d": 0.009}, "isotropic_a_MHz": {"HSE06": 16.1, "DD-PBE0": 16.1, "r²SCAN": 14.4, "PBEsol": 18.8}, "axial_b_MHz": {"HSE06": 4.33, "DD-PBE0": 4.36, "r²SCAN": 4.06, "PBEsol": 4.13}, "principal_values_in_HSE06_MHz": [24.8, 11.9, 11.7], "axis_of_b_in_HSE06": "0.28 0.71 0.64", "quadrupole_coupling_eQVzz/h_MHz": {"HSE06": -4.06, "DD-PBE0": -4.05, "r²SCAN": -4.01, "PBEsol": -4.23}, "η_in_HSE06": 0.88}, {"nucleus": "¹⁷O", "count": 1, "place_Å": "-1.25 -0.74 -2.57", "from_the_nearest_atom_with_the_most_spin_Å": 2.68, "neighbours": "4 Al at 1.86 to 2.00 Å", "spin_on_each_atom": {"HSE06": 0.044, "DD-PBE0": 0.043, "r²SCAN": 0.046, "PBEsol": 0.052}, "spin_in_its_sphere_in_HSE06": {"s": 0.003, "p": 0.033}, "isotropic_a_MHz": {"HSE06": -12.1, "DD-PBE0": -12.4, "r²SCAN": -13.2, "PBEsol": -10.9}, "core's_part_of_a_in_HSE06_MHz": 2.71, "axial_b_MHz": {"HSE06": -3.78, "DD-PBE0": -3.69, "r²SCAN": -4.03, "PBEsol": -4.22}, "principal_values_in_HSE06_MHz": [-19.6, -8.29, -8.26], "axis_of_b_in_HSE06": "0.63 0.06 0.78", "quadrupole_coupling_eQVzz/h_MHz": {"HSE06": 2.2, "DD-PBE0": 2.2, "r²SCAN": 2.09, "PBEsol": 2.05}, "η_in_HSE06": 0.48}, {"nucleus": "¹⁷O", "count": 1, "place_Å": "1.33 0.53 -2.60", "from_the_nearest_atom_with_the_most_spin_Å": 2.65, "neighbours": "4 Al at 1.86 to 2.00 Å", "spin_on_each_atom": {"HSE06": 0.053, "DD-PBE0": 0.05, "r²SCAN": 0.058, "PBEsol": 0.066}, "spin_in_its_sphere_in_HSE06": {"s": 0.003, "p": 0.043}, "isotropic_a_MHz": {"HSE06": -9.44, "DD-PBE0": -9.85, "r²SCAN": -10.6, "PBEsol": -7.72}, "core's_part_of_a_in_HSE06_MHz": 3.62, "axial_b_MHz": {"HSE06": -4.69, "DD-PBE0": -4.49, "r²SCAN": -5.21, "PBEsol": -5.52}, "principal_values_in_HSE06_MHz": [-18.8, -4.84, -4.65], "axis_of_b_in_HSE06": "-0.37 -0.45 0.81", "quadrupole_coupling_eQVzz/h_MHz": {"HSE06": 2.13, "DD-PBE0": 2.18, "r²SCAN": 1.95, "PBEsol": 1.78}, "η_in_HSE06": 0.39}], "zero_field_splitting": {"about": "It's for H = D(Sz² − S(S+1)/3) + E(Sx² − Sy²), and has only the electrons' magnetic dipole interaction, in one spin-polarised determinant. That leaves out spin–orbit coupling, which matters beside heavier atoms, or where two spins share one atom or a diatomic. It isn't corrected for spin contamination, which can change it by tens of per cent. A D or an E under about 150 MHz can be wholly the supercell's, and where E is near D/3, D's sign means little. Unless symmetry makes it zero, a small E beside a large D is rough, and is given only as a bound. It missed its check against 8 measured centres in diamond, SiC and h-BN: HSE06's median error in D's size was 42%, with 6 too large, and PBEsol's was 23%.", "D_MHz": {"HSE06": 21641, "DD-PBE0": 22224, "r²SCAN": 22432, "PBEsol": 18431}, "size_of_E_MHz": {"HSE06": "under 370", "DD-PBE0": "under 380", "PBEsol": "under 310"}, "axis_in_HSE06": "-0.49 0.69 0.53"}, "agreement_between_methods": {"about": "Each is against HSE06. The overlap is 1 − Σ|s − s′|/Σ(|s| + |s′|) over all atoms, and is 1 where their spins are the same. The counts and the mean are over the shells above that have a principal value of 5 MHz or more in HSE06, and the mean is of the changes' sizes, in the principal value whose axis lies nearest to that of HSE06's largest.", "DD-PBE0": {"overlap_of_the_atoms'_spins": 0.99, "shells_with_the_same_sign_of_a": "8 of 8", "same_strongest_shell": true, "mean_change_in_the_largest_principal_value_percent": 2}, "r²SCAN": {"overlap_of_the_atoms'_spins": 0.99, "shells_with_the_same_sign_of_a": "8 of 8", "same_strongest_shell": true, "mean_change_in_the_largest_principal_value_percent": 18}, "PBEsol": {"overlap_of_the_atoms'_spins": 0.95, "shells_with_the_same_sign_of_a": "8 of 8", "same_strongest_shell": true, "mean_change_in_the_largest_principal_value_percent": 5}}, "host_crystal": {"space_group": "R-3c", "primitive_cell_Å": ["-4.7596 0.0000 0.0000", "2.3798 -4.1219 0.0000", "-2.3798 1.3740 4.3321"], "supercell_matrix": [[-2, -3, -1], [0, 2, -1], [3, 0, -1]], "nearest_image_Å": 12.7}, "run_times": ["a rough start in PBEsol or PBEsol+U, an HSE06 relaxation, and the couplings in HSE06 and then in the three other methods, in VASP (190 atoms): 6,006 s on 16 vCPUs (Intel Xeon).", "a rough start in PBEsol or PBEsol+U and an HSE06 relaxation of the other state, in VASP (190 atoms): 2,591 s on 16 vCPUs (Intel Xeon)."]}